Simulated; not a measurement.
{"formula": "In(SeO3)(OH)", "space_group": "P-1", "property": "point defect", "of": {"defect": "Sn on In's site", "site": ["In", "2i", 0.308, 0.6853, 0.4862]}, "method": {"name": "HSE06 supercell at one k-point, with the atoms held where r²SCAN left them after a search in PBEsol, and corrected for its size", "program": "VASP 6.6.1, with our DFT code for the band gap and the permittivities, and pydefect 0.10.1 for the correction"}, "notes": ["Charges from +1 to −1 were calculated, in a supercell of 84 atoms whose images lie 10.4 Å apart. There, at one mean-value k-point, away from Γ, VASP relaxed twelve defect structures with PBEsol, and then, with r²SCAN, the best at each charge that the defect held. A relaxation stops, often at its first step in the second functional, once it is predicted to gain under 4 meV more in the first or 8 meV in the second, and that gain is counted. One that runs out of steps may have up to 50 meV left. The size correction (after Kumagai and Oba) uses a static permittivity of 6.8 to 9.3 by axis. Of two sites it is on the one that is lowest at a charge of +1, by 0.09 eV in PBEsol. Its other charges were started only there, and on another site its levels may differ.", "Only the nearest neighbours are listed, so longer bonds may be left out.", "The remaining notes are on the crystal's structure and ground state.", "The gap in r²SCAN is typically 20 to 30% too narrow, by our tests."], "caution": "Some of these results are doubtful; see the notes after them.", "structure": {"cell": {"a": 5.686, "b": 8.051, "c": 8.171, "alpha": 87.96, "beta": 79.69, "gamma": 83.1}, "sites": [["In", "2i", 0.1075, 0.0211, 0.1857], ["In", "2i", 0.308, 0.6853, 0.4862], ["H", "2i", 0.1564, 0.2393, 0.3918], ["H", "2i", 0.4873, 0.0792, 0.6972], ["Se", "2i", 0.102, 0.3596, 0.765], ["Se", "2i", 0.4285, 0.7297, 0.8817], ["O", "2i", 0.0082, 0.2146, 0.3598], ["O", "2i", 0.1432, 0.1565, 0.7074], ["O", "2i", 0.151, 0.5647, 0.3056], ["O", "2i", 0.1677, 0.8656, 0.959], ["O", "2i", 0.3269, 0.4367, 0.615], ["O", "2i", 0.3549, 0.8826, 0.3148], ["O", "2i", 0.36, 0.1806, 0.0469], ["O", "2i", 0.4737, 0.7852, 0.678]], "relaxed_in": "r²SCAN", "starting_structure": "a calculated one from the Materials Project"}, "values": {"host_band_gap_eV": 5.17, "stable_charges": null, "transition_levels": [{"charges": "+1/-1", "above_valence_band_eV": null, "below_conduction_band_eV": null}]}, "ground_state": {"method": "r²SCAN", "program": "our DFT code", "energy_above_hull_meV_per_atom": 0, "magnetic_order": "none"}, "notes_on_the_results": {"notes": ["VASP then ran HSE06 on three of the defect's structures and on the perfect cell, with the atoms held. Those are the states that were stable in r²SCAN or might become so, and the hybrid hasn't tested any other charge. The valence-band top is the perfect cell's highest level, moved by r²SCAN's step from its k-point to the true top, and the gap of 5.2 eV is HSE06's by our DFT code.", "The study in r²SCAN has these doubts. At a charge of −1, but for the move of the conduction-band bottom to HSE06's, electrons are bound hardly more deeply than in the perfect crystal, if at all, and may lie on the host. So that charge isn't counted. Whether a charge more negative than +1 is stable isn't known, since that turns on an energy that this method can't give. The hybrid ran only on its structures, so a level beside a charge of −1 isn't settled here either.", "As the Fermi level rises through the gap, the defect's charge seems to go from +1 to −1. (+1/−1) isn't settled, and came out 3.70 eV above the valence-band top and 1.47 eV below the conduction-band bottom. It takes more than one electron at once (negative U), and there the charge 0 lies 0.34 eV higher.", "Counting from the valence-band top, the study from r²SCAN's energies, in the same gap, has (+1/−1) at 3.67 eV. Not all of that study's levels are settled.", "At a charge of +1, it has 6 O at 2.04 to 2.13 Å, where In had 6 O at 2.09 to 2.23 Å. At a charge of −1, it has 3 O at 2.15 to 2.36 Å, where In had 6 O at 2.09 to 2.23 Å (of which 3 O are now 2.64 to 2.83 Å away), and lies 0.3 Å off the site, and one O atom has moved 0.9 Å away from the defect's site.", "HSE06 often makes so wide a gap too narrow, by a few tenths of an eV or, in the widest, by over 2 eV, so levels may lie further from one edge or both than is given, and one just inside the true gap may be missed.", "The remaining notes are on the crystal's structure and ground state.", "Learned potentials relaxed some other structures of this formula and put them higher, and DFT didn't calculate them, so one may still be lower."], "on_the_method": {"known_error": "Twenty donors' levels were 0.13 eV from measured ones on average, but the eight deeper than 0.1 eV were 0.3 off and the worst 1.2."}}, "run_times": {"this_property": ["Our DFT code, r²SCAN single point (28 atoms, 32 k-points): 9 s on 16 vCPUs (AMD EPYC).", "Our DFT code, HSE06 single point (28 atoms, 18 k-points): 1.7 min on 16 vCPUs (AMD EPYC).", "Our DFT code, r²SCAN single point with band energies (28 atoms, 60 k-points, bands at 4 k-points): 10 s on 16 vCPUs (AMD EPYC).", "Our DFT code, r²SCAN DFPT Γ-point phonons, permittivity and Born charges with their ground state (28 atoms, 32 k-points, further k-points of its own for the field's response): 90 s on 16 vCPUs (AMD EPYC).", "pydefect, finite-size charge corrections, 13 runs: 2 to 3 s each on 4 vCPUs, summing to 33 s.", "Its runs, timed or not, include those on the perfect crystal, and the semilocal search for the defect's structures."]}}